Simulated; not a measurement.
{"formula": "SrPdSn2Si", "space_group": "I4mm", "property": "Bader charges", "method": {"name": "r²SCAN, with Bader's analysis of the density", "program": "our DFT code", "known_error": "In our tests on over 100 crystals, our DFT code's and VASP's mean charges of an element differed by 0.01 e in the median, and by about 0.3 e at most, in perchlorates, where our DFT code's match a calculation with all the electrons."}, "notes": ["A Bader charge is not an oxidation state: in a salt it's usually smaller, and in an alloy it also counts how the atoms share the space.", "Our own script averages the atoms' charges, and gives any maximum of the density on a bond between two like atoms of a non-metal or metalloid to those atoms.", "Electrons between the atoms, as in an electride, count as an atom's unless the density has a maximum there.", "The values leave out spin–orbit coupling."], "structure": {"cell": {"a": 4.648, "c": 10.865}, "sites": [["Sr", "2a", 0, 0, 0], ["Pd", "2a", 0, 0, 0.3723], ["Sn", "4b", 0, 0.5, 0.2441], ["Si", "2a", 0, 0, 0.5887]], "relaxed_in": "r²SCAN", "starting_structure": "a calculated one from the Open Quantum Materials Database"}, "values": {"mean_charges_e": {"Sr": 1.41, "Pd": -1.01, "Sn": 0.02, "Si": -0.43}, "mean_basin_volumes_Å3": {"Sr": 19.6, "Pd": 24.3, "Sn": 25.2, "Si": 23.1}}, "ground_state": {"method": "r²SCAN", "program": "our DFT code", "energy_above_hull_meV_per_atom": 32, "magnetic_order": "none"}, "run_times": {"this_property": ["Our DFT code, r²SCAN single point with Bader charges (5 atoms, 864 k-points): 21 s on 4 vCPUs (AMD EPYC)."]}}